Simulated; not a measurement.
{"material": "CrB₂ on AlSb(110)", "family": "semiconductors under one contact", "design": {"semiconductor": "AlSb", "face": "(110)", "contact": "CrB2"}, "method": "Our DFT code. The contact is strained by up to 7% to fit the semiconductor's face, in up to eight orientations. For each, the learned potential PET-MAD searches where the two crystals end and how their outer atoms lie. Cells are ranked by its interface energy plus its energy for straining 1 nm of the contact. The lowest four, of those within 0.4 J/m² of the lowest, are relaxed in r²SCAN with PAW at 480 eV. Each alternates semiconductor and contact, with no vacuum and two interfaces, which are searched separately. Unless the face is polar, its barrier is the mean of the two. The electrostatic potential in the semiconductor's middle places the bulk's HSE06 band edges against r²SCAN's Fermi level, and the result is the mean over the cells. A cell's k-mesh is shifted to leave out the zone's centre and its other high-symmetry points, so that r²SCAN's narrow gap holds the Fermi level back less. VASP supplied the edges' small steps from the k-mesh to the true extrema, and the valence edge's rise by spin–orbit coupling.", "check_against_measurements": {"summary": "The calculated electron barriers were compared with 84 published values, for cleanly laid metals and a few silicides on 16 semiconductors, and their difference between two semiconductors under one contact was 0.42 eV off (root mean square), or 0.38 eV without two partly finished cases. Diamond, SiC, GaN and ZnO were then set aside, as their barriers had been 0.6 to 1.2 eV off in separate checks of changing the contact, and on the other eleven it was 0.30 eV off, against 0.58 eV for predicting none, with barriers that were 0.16 eV too low on average, and nearly 0.4 eV on ZnS, ZnTe and CdTe. The difference between two contacts on one III–V crystal was worse than predicting none, and so was that between two nitrides or other such compounds on Si or Ge. On Ge, counting a later comparison, six of the seven contacts that were calculated under 0.35 eV measure 0.49 to 0.60. The ordered alloys, InAs, GaSb, AlSb, AlP, BP, BAs, BeTe, CdSe, the polar faces of CdS, compound contacts on any of these but Si and Ge, hole barriers, interface energies and the effect of changing the face are unchecked.", "properties": {"electron barrier": {"bar": "missed, with an error in a change of 0.42 eV, against a bar of 0.40 and 1.50 for predicting no change, once two partly finished cases are counted", "least_change_taken_as_resolved": "0.45 eV"}}, "failed": {"a barrier's change between two contacts on one III–V crystal": "an error in a change of 0.22 eV, against a bar of 0.40 and 0.17 for predicting no change", "a barrier's change between two nitrides or other such compounds on Si or Ge": "an error in a change of 0.36 eV, against a bar of 0.40 and 0.26 for predicting no change"}}, "no_result": "2 of its 2 cells gave no result, as their electrons didn't reach self-consistency, their distances or energies were impossible, or their runs were lost.", "run_times": ["structure search with the learned potential PET-MAD, 4 runs (148 to 228 atoms): 831 to 1,840 s each on 16 vCPUs (AMD EPYC).", "r²SCAN relaxation in our DFT code (148 atoms): 4,050 s on 16 vCPUs (AMD EPYC).", "a step, with no result: 11,325 s on 16 vCPUs (AMD EPYC).", "r²SCAN relaxation in our DFT code, with no result: 2,163 s on 16 vCPUs (AMD EPYC)."]}